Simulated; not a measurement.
{"formula": "Co2PaReO8", "space_group": "Cmmm", "property": "relaxed structure and formation energy", "method": {"name": "r²SCAN+U (U = 2.3 eV on Co)", "program": "dft", "known_error": "On oxides and halides with a U in our tests, it missed measured formation enthalpies by 0.03 eV per atom and volumes by 1% on average."}, "notes": ["A learned potential took the relaxation's first steps, and DFT finished it. No distortion of lower symmetry was looked for, except any that an order of spins or orbitals brings, so the crystal may be unstable against one.", "The values with spin–orbit coupling rest on a further run, with no atom moved and the spins started along c. All the others leave it out. With Pa to Cm we haven't tested the coupling's effect on the formation energy against measurement, and it can differ much between functionals and between programs.", "The hull is built from a list of measured and predicted phases of these elements, in the same method. Most of those were relaxed by a learned potential and then loosely by DFT, which in a few left the potential's cell as it was.", "The energies of the metals with a U, and of O₂, F₂ and Cl₂, each have a shift that is fitted to measured formation enthalpies.", "A label such as O1 counts that element's sites, in the structure's order.", "Our list of phases has no other structure of this formula, so none was compared.", "Few compounds of Pa have been made, so a missing competing phase is likelier than usual.", "Protactinium has no stable isotope, so this crystal is radioactive.", "In our tests on oxides, the gap in r²SCAN with a U missed measured ones by 0.5 eV on average, and was about as often too wide as too narrow.", "With spin–orbit coupling a gap in r²SCAN+U is usually too narrow, so it needn't be nearer the real one than the gap without.", "r²SCAN+U can choose the wrong magnetic order, or give one to a crystal that really has none."], "caution": "Some of these results are doubtful; see the notes after them.", "structure": {"cell": {"a": 6.523, "b": 6.635, "c": 6.563}, "sites": [["Co", "4k", 0, 0, 0.2621], ["Pa", "2b", 0.5, 0, 0], ["Re", "2c", 0.5, 0, 0.5], ["O", "4g", 0.1936, 0, 0], ["O", "4h", 0.2175, 0, 0.5], ["O", "8n", 0, 0.3072, 0.2871]], "relaxed_in": "r²SCAN+U (U = 2.3 eV on Co)", "before_relaxation": {"source": "a calculated one from the Alexandria database", "space_group": "Cmmm", "cell": {"a": 6.591, "b": 6.731, "c": 6.581}, "sites": [["Co", "4k", 0, 0, 0.2607], ["Pa", "2b", 0.5, 0, 0], ["Re", "2c", 0.5, 0, 0.5], ["O", "4g", 0.1937, 0, 0], ["O", "4h", 0.2158, 0, 0.5], ["O", "8n", 0, 0.3074, 0.2847]]}}, "values": {"formation_energy_eV_per_atom": -2.235, "energy_above_hull_meV_per_atom": 48, "band_gap_eV": 1.59, "gap_is_direct": true, "least_direct_gap_eV": 1.59, "density_g_per_cm3": 7.75, "volume_Å3_per_atom": 11.84, "magnetic_order": "antiferromagnetic", "kind_of_order_is_decided_in_this_method": true, "net_moment_μB_per_formula_unit": 0.0, "formation_energy_with_spin_orbit_eV_per_atom": -2.236, "band_gap_with_spin_orbit_eV": 1.44, "dimensions_of_bonding": 3, "is_polar": false, "nearest_neighbours_Å": {"Re–O": 1.84, "Pa–O": 2.0, "Co–O": 2.04}, "neighbours": {"Co": "6 O (2 at 2.04, 2 at 2.11 and 2 at 2.13 Å) [CoO₆ octahedron, angles 73 to 101°]", "Pa": "6 O (2 at 2.00 and 4 at 2.28 Å, the nearest two 180° apart) [PaO₆ octahedron, uneven bonds, angles 68 to 112°]", "Re": "6 O (2 at 1.84 and 4 at 1.89 Å) [ReO₆ octahedron, angles 85 to 95°]", "O1": "1 Pa at 2.00 Å and 2 Co at 2.13 Å", "O2": "1 Re at 1.84 Å and 2 Co at 2.11 Å", "O3": "1 Re at 1.89 Å, 1 Co at 2.04 Å and 1 Pa at 2.28 Å"}, "shortest_distances_of_other_pairs_Å": {"Co–Co": 3.12, "Pa–Re": 3.28, "Co–Re": 3.62, "Co–Pa": 3.69}, "lowest_mixture_of_other_formulas": [{"formula": "CoRe2O8", "space_group": "P-3m1", "share_of_atoms": 0.458, "formation_energy_eV_per_atom": -1.793, "structure_is_from": "the Materials Project"}, {"formula": "Pa2O5", "space_group": "R-3m", "share_of_atoms": 0.292, "formation_energy_eV_per_atom": -3.954, "structure_is_from": "our own calculations"}, {"formula": "CoO", "space_group": "P6_3mc", "share_of_atoms": 0.25, "formation_energy_eV_per_atom": -1.233, "structure_is_from": "the Materials Project"}], "energy_above_that_mixture_meV_per_atom": 48}, "notes_on_the_results": {"notes": ["Through its 6 O, Co shares edges with 2 Co, and corners with 4 Pa and 4 Re. Through its 6 O, Pa shares edges with 2 Re, and corners with 8 Co. Through its 6 O, Re shares edges with 2 Pa, and corners with 8 Co.", "The formation energy is relative to Co's fitted energy, tetragonal Pa, hcp Re and O₂'s fitted energy.", "The CoO in the mixture lies 4 meV per atom below its usual form, which is in space group Fm-3m (COD 1533087).", "Occupations of the d shells' natural orbitals, out of 1 for each spin, with U = 2.3 eV on Co: Co, majority 1.00, 0.99 × 2, 0.98 × 2 and minority 0.98 × 2, 0.12, 0.11, 0.04.", "The electrons with a U may settle in several states, and this is the lowest that a search found in this cell.", "The band gap is direct, at Γ."]}, "run_times": {"relaxation_and_ground_state": ["The learned potential PET-OMat, first guess at the structure, which DFT may not use (12 atoms): 12 s on 4 vCPUs (Intel Xeon).", "r²SCAN+U single point, 22 runs: from 9 s (12 atoms, 72 k-points, light settings) to 2.5 min (12 atoms, 256 k-points, spin-polarised) on 4 vCPUs (Intel Xeon), summing to 15 min.", "r²SCAN+U search for the lowest filling of the orbitals, 3 runs (12 atoms, spin-polarised, light settings): from 23 s to 2.1 min (both of those: 32 k-points) on 4 vCPUs (Intel Xeon), summing to 4.6 min.", "r²SCAN+U relaxation, 3 runs (12 atoms): from 52 s (72 k-points, spin-polarised, 9 steps) to 2.0 min (150 k-points, spin-polarised, 10 steps) on 16 vCPUs (Intel Xeon), summing to 4.0 min.", "r²SCAN+U relaxation (12 atoms, 72 k-points, 8 steps): 95 s on 4 vCPUs (Intel Xeon).", "r²SCAN+U single point with band energies, 2 runs (12 atoms, 256 k-points, spin-polarised): 36 s (bands at 35 k-points) and 52 s (bands at 100 k-points) on 16 vCPUs (Intel Xeon).", "r²SCAN+U single point with band energies (12 atoms, 36 k-points, bands at 12 k-points, spin-polarised): 52 s on 4 vCPUs (Intel Xeon).", "r²SCAN+U+SOC single point with band energies (12 atoms, 36 k-points, bands at 12 k-points): 2.7 min on 4 vCPUs (Intel Xeon).", "r²SCAN+U+SOC single point with band energies (12 atoms, 36 k-points, with a search for the band edges over many further k-points): 3.7 min on 16 vCPUs (Intel Xeon).", "Together these used 4.1 vCPU-hours."]}}